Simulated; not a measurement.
{"fragment": "CHCHCH", "formula": "C3H3", "face": "RhAl(110)", "about": "Part of a network of reactions for the thermal atomic layer deposition of RhAl on itself. The slab was cut from the crystal at rev-vdW-DF2's lattice (a = 2.990 Å), and is 6.4 Å thick, with its lowest 50% of atoms held and Al and Rh outermost. In rev-vdW-DF2 it had the lowest surface energy of 8 endings of 5 low-index faces that aren't polar, each in its smallest cell, at chemical potentials midway between those of the film's equilibria with its two neighbouring solids. In rev-vdW-DF2's tests of this slab with Cl, CO and an adatom, a finer k-mesh than the energies' moved an energy of adsorption by up to 0.04 eV (2.3%), a wider cell (where the site was the same) by 0.009 eV (0.5%), and more held layers by 0.06 eV (3.7%), where the percentages are of those energies' mean size.", "method": "Plane-wave PAW DFT. rev-vdW-DF2 made the structures and vibrations, from starts that learned potentials proposed, and r²SCAN+rVV10, optB88-vdW and RPBE are single points on those structures. optB88-vdW is close kin to rev-vdW-DF2, so their agreement shows little, and RPBE has no dispersion, so it binds large fragments too weakly. A star marks what is adsorbed. Each fragment is alone in its cell on a clean face, where a film that grows is crowded and rough. Energies are electronic, with no zero-point energy unless they say so. The slab is Al32Rh32, with its lowest 32 atoms held, in a cell of 1.01 nm² by 22.5 Å, with a dipole correction. Its k-mesh is 2×2 shifted for structures and 3×3 for energies, which are extrapolated from a Gaussian smearing of 0.2 eV. Each energy had a search for lower electronic states. rev-vdW-DF2's also tested for a magnet, and the other methods have spin only where it found one. Free molecules and solids were relaxed in rev-vdW-DF2 too, in cells and meshes of their own, and each method has one cutoff for them and the slab. Atoms count as bonded within 1.22 times the sum of their covalent radii plus 0.1 Å, and hollows of different stacking aren't told apart. Wavenumbers are with the slab held still, so by the reduced mass the stretch of a bond to one of its atoms is too low, by up to about half where that atom is much the lighter.", "search": "The learned potential PET-MAD relaxed 112 starts, which were made by docking it at random sites. It then tried 64 changes to the lowest. Another learned potential relaxed 144 more starts. DFT relaxed 5 of the proposed structures.", "known_errors": ["Against 9 binding energies of H, O and small molecules on Ru, Rh and Ir, derived from measurements, the mean absolute error was 0.33 eV (29% of the mean size) in rev-vdW-DF2, 0.49 (43%) in r²SCAN+rVV10, 0.33 (29%) in optB88-vdW and 0.29 (25%) in RPBE. In rev-vdW-DF2, all of them were too strong. RPBE's error is mostly that of NH₃ and two alkanes, which it binds too weakly or not at all. In rev-vdW-DF2, 7 differences between them of over 0.2 eV (0.61 on average) were 25% off, and 100% had the right sign. So rev-vdW-DF2 missed our pass mark (0.2 eV and 25%, with differences under 50% off and 85% right in sign). Trends between faces are barely tested. No measured case had a halogen, a precursor or a large ligand, or was on Mo or a compound.", "A random 75 early fragments were searched again, about three times as hard and from another seed. In rev-vdW-DF2 that found a state over 0.1 eV lower (3% of a mean formation energy) in 6 of them, by at most 0.8 eV. The larger ones among them had had about 50 to 65 starts on PET-MAD, where later ones have 112."], "first_starts_that_became_something_else_on_PET-MAD": {"CHCCH* + H*": 6, "cyclo[CHCHCH]*": 5}, "formation_energy_eV": {"reaction": "3 CH4(g) → CHCHCH* + 4.5 H2(g)", "rev-vdW-DF2": 3.74, "r²SCAN+rVV10": 4.05, "optB88-vdW": 3.79, "RPBE": 4.81, "range": "1.07 eV, 26% of their mean size (0.31 eV without RPBE)", "signs": "agree"}, "in_rev-vdW-DF2": {"bonded": "C to 1 Al and 1 Rh; C to 1 Rh; C to 1 Al and 2 Rh", "bonds_to_the_slab_Å": {"C1–Al(s)": [2.0], "C1–Rh(s)": [2.28], "C3–Rh(s)": [2.25], "C5–Rh(s)": [2.08, 2.36], "C5–Al(s)": [2.26]}, "own_bonds_Å": {"C1–H2": 1.1, "C1–C3": 1.41, "C3–H4": 1.1, "C3–C5": 1.43, "C5–H6": 1.11}, "bader_charge_e": -1.27, "bader_charges_e": {"C1": -0.75, "H2": 0.01, "C3": -0.06, "H4": 0.04, "C5": -0.51, "H6": 0.0}, "work_function_eV": {"clean": 5.05, "with_it": 4.63}, "d_band_centre_of_the_bonded_atoms_when_clean_eV": -1.61, "largest_move_of_a_slab_atom_Å": 0.23, "wavenumbers_cm-1": "187 216 267 397 407 457 632 771 846 938 1016 1099 1191 1268 1369 2821 2962 3011", "poses_and_their_eV_above_it_on_the_structures_mesh": [["C to 1 Al and 1 Rh; C to 1 Rh; C to 1 Al and 2 Rh", 0.0], ["C to 1 Al and 1 Rh (×2)", 0.01], ["C to 1 Al and 1 Rh (×2); C to 1 Al", 0.02], ["C to 1 Al and 1 Rh (×2); C to 1 Rh", 0.02], ["C to 1 Al and 1 Rh (×2); C to 1 Al", 0.17]], "structure_Å": "C1 0.00 0.00 1.63; H2 0.04 0.95 2.19; C3 0.88 -1.00 2.10; H4 1.56 -0.81 2.95; C5 0.91 -2.29 1.48; H6 1.61 -2.97 2.02; Al(s) -1.30 -0.43 0.18; Rh(s) 1.47 -0.55 -0.02; Al(s) 2.40 -3.02 -0.07; Rh(s) -0.28 -2.88 -0.12"}, "run_times": ["a search for a fragment's poses with the learned potential PET-MAD (70 atoms): 337 s on 16 vCPUs (Intel Xeon).", "relaxations with a learned potential, and not DFT (70 atoms): 7 s on one shared H100.", "rev-vdW-DF2 relaxation of a slab, 6 runs (64 to 70 atoms): 21 to 191 s each on 16 vCPUs (AMD EPYC, Intel Xeon).", "rev-vdW-DF2 single point on a slab, with a search for lower electronic states, 4 runs (64 to 70 atoms): 12 to 355 s each on 16 vCPUs (AMD EPYC, Intel Xeon).", "r²SCAN+rVV10 single point on a slab, with a search for lower electronic states, 2 runs (64 to 70 atoms): 55 to 72 s each on 16 vCPUs (AMD EPYC).", "optB88-vdW single point on a slab, with a search for lower electronic states, 2 runs (64 to 70 atoms): 19 to 38 s each on 16 vCPUs (AMD EPYC, Intel Xeon).", "RPBE single point on a slab, with a search for lower electronic states, 2 runs (64 to 70 atoms): 16 s each on 16 vCPUs (AMD EPYC).", "rev-vdW-DF2 force constants of an adsorbate by finite differences in the DFT code (70 atoms): 465 s on 16 vCPUs (Intel Xeon)."]}